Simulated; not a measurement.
{"formula": "Ba3LaRuIrO9", "space_group": "P6_3mc", "property": "relaxed structure and formation energy", "method": {"name": "r²SCAN", "program": "dft", "known_error": "On oxides and halides in our tests, it missed measured formation enthalpies by 0.07 eV per atom and volumes by 1% on average. Its competing phases and elements may have used any of our builds. Put on one zero, their energies agreed within 0.13 meV per atom in nine of ten, but about one magnetic run in fifty ended in another state."}, "notes": ["A learned potential took the relaxation's first steps, and DFT finished it. No distortion of lower symmetry was looked for, except any that an order of spins or orbitals brings, so the crystal may be unstable against one.", "The values with spin–orbit coupling rest on a further run, with no atom moved and the spins started along c. All the others leave it out.", "The hull is built from a list of measured and predicted phases of these elements, in the same method. Most of those were relaxed by a learned potential and then loosely by DFT, which in a few left the potential's cell as it was.", "In our tests the cohesive energies of 22 transition metals missed by 0.4 eV per atom on average, and a compound carries its elements' errors in proportion.", "A label such as Ba1 counts that element's sites, in the structure's order.", "Our list of phases has no other structure of this formula, so none was compared.", "The relaxed crystal is itself among the listed phases, one from the Materials Project.", "Its gap is called direct or indirect in the zone of the magnetic cell, which is twice as large as the crystal's primitive cell and folds its bands.", "The magnetic orders were compared without spin–orbit coupling, which is strong on Ru, and can change which is lowest.", "r²SCAN can choose the wrong magnetic order, or give one to a crystal that really has none."], "caution": "Some of these results are doubtful; see the notes after them.", "structure": {"cell": {"a": 5.953, "c": 15.048}, "sites": [["Ba", "2a", 0, 0, 0], ["Ba", "2b", "1/3", "2/3", 0.1397], ["Ba", "2b", "1/3", "2/3", 0.8528], ["La", "2a", 0, 0, 0.2476], ["Ru", "2b", "1/3", "2/3", 0.4169], ["Ir", "2b", "1/3", "2/3", 0.5815], ["O", "6c", 0.1795, 0.8205, 0.3466], ["O", "6c", 0.1788, 0.8212, 0.6566], ["O", "6c", 0.4915, 0.5085, 0.4974]], "relaxed_in": "r²SCAN", "before_relaxation": {"source": "a calculated one from the Materials Project", "space_group": "P6_3mc", "cell": {"a": 6.005, "c": 15.229}, "sites": [["Ba", "2a", 0, 0, 0], ["Ba", "2b", "1/3", "2/3", 0.1436], ["Ba", "2b", "1/3", "2/3", 0.8555], ["La", "2a", 0, 0, 0.2488], ["Ru", "2b", "1/3", "2/3", 0.416], ["Ir", "2b", "1/3", "2/3", 0.5816], ["O", "6c", 0.178, 0.822, 0.3445], ["O", "6c", 0.178, 0.822, 0.6562], ["O", "6c", 0.491, 0.509, 0.4996]]}}, "values": {"formation_energy_eV_per_atom": -2.378, "energy_above_hull_meV_per_atom": 3, "cohesive_energy_eV_per_atom": 5.65, "band_gap_eV": 0.26, "gap_is_direct": false, "least_direct_gap_eV": 0.28, "density_g_per_cm3": 7.11, "volume_Å3_per_atom": 15.4, "magnetic_order": "antiferromagnetic", "kind_of_order_is_decided_in_this_method": true, "net_moment_μB_per_formula_unit": 0.0, "formation_energy_with_spin_orbit_eV_per_atom": -2.388, "band_gap_with_spin_orbit_eV": 0.33, "dimensions_of_bonding": 3, "is_polar": true, "nearest_neighbours_Å": {"Ru–O": 1.91, "Ir–O": 1.95, "La–O": 2.3, "Ba–O": 2.8}, "neighbours": {"Ba1": "12 O (3 at 2.96, 6 at 2.98 and 3 at 2.99 Å) [BaO₁₂ anticuboctahedron]", "Ba2": "12 O (3 at 2.80, 6 at 2.99 and 3 at 3.49 Å) [BaO₁₂ cuboctahedron]", "Ba3": "12 O (3 at 2.83, 6 at 2.98 and 3 at 3.35 Å) [BaO₁₂ cuboctahedron]", "La": "6 O (3 at 2.30 and 3 at 2.38 Å) [LaO₆ octahedron, angles 85 to 93°]", "Ru": "6 O (3 at 1.91 and 3 at 2.03 Å) and 1 Ir at 2.48 Å [RuO₆ octahedron]", "Ir": "6 O (3 at 1.95 and 3 at 2.06 Å) and 1 Ru at 2.48 Å [IrO₆ octahedron]", "O1": "1 Ru at 1.91 Å, 1 La at 2.38 Å and 4 Ba (1 at 2.96, 2 at 2.98 and 1 at 3.49 Å)", "O2": "1 Ir at 1.95 Å, 1 La at 2.30 Å and 4 Ba (3 at 2.99 and 1 at 3.35 Å)", "O3": "1 Ru at 2.03 Å, 1 Ir at 2.06 Å (Ru–O–Ir 74°) and 4 Ba (1 at 2.80, 1 at 2.83 and 2 at 2.98 Å)"}, "shortest_distances_of_other_pairs_Å": {"Ba–Ir": 3.55, "Ba–Ru": 3.57, "Ba–La": 3.73}, "lowest_mixture_of_other_formulas": [{"formula": "Ba2LaRuO6", "space_group": "R-3", "share_of_atoms": 0.476, "formation_energy_eV_per_atom": -2.655, "structure_is_from": "the Materials Project"}, {"formula": "Ba4LaIr3O12", "space_group": "C2/m", "share_of_atoms": 0.381, "formation_energy_eV_per_atom": -2.188, "structure_is_by_analogy": true}, {"formula": "Ba3Ru2IrO9", "space_group": "R-3m", "share_of_atoms": 0.143, "formation_energy_eV_per_atom": -1.984, "structure_is_by_analogy": true}], "energy_above_that_mixture_meV_per_atom": 3}, "notes_on_the_results": {"notes": ["Through its 12 O, Ba1 shares faces with 6 Ba, 2 La, 3 Ru and 3 Ir, and corners with 12 Ba. Through its 12 O, Ba2 shares faces with 7 Ba, 3 La, 1 Ru and 3 Ir, and corners with 9 Ba and 3 Ru. Through its 12 O, Ba3 shares faces with 7 Ba, 3 La, 3 Ru and 1 Ir, and corners with 9 Ba and 3 Ir. Through its 6 O, La shares faces with 8 Ba, and corners with 3 Ru and 3 Ir. Through its 6 O, Ru shares faces with 7 Ba and 1 Ir, and corners with 3 Ba and 3 La. Through its 6 O, Ir shares faces with 7 Ba and 1 Ru, and corners with 3 Ba and 3 La.", "The formation energy is relative to bcc Ba, double hcp La, hcp Ru, fcc Ir and O₂ molecules.", "Spin–orbit coupling changes the gap by at most a third, and on average narrows the direct gaps by under a third of the least one, so the bands are taken not to be inverted by it. Its band edges weren't searched for again with spin–orbit coupling, so its gap with that may be too wide.", "Without a U, the gap in r²SCAN of a compound with moments on an open d shell can be several times too narrow."]}, "run_times": {"relaxation_and_ground_state": ["The learned potential PET-MAD, first guess at the structure, which DFT may not use (30 atoms): 11 s on 4 vCPUs (Intel Xeon).", "r²SCAN single point, 3 runs (30 atoms): from 26 s (50 k-points, light settings) to 49 s (32 k-points, spin-polarised) on 4 vCPUs (AMD EPYC), summing to 2.0 min.", "r²SCAN single point, 10 runs (spin-polarised): from 19 s (30 atoms, 50 k-points, light settings) to 1.8 min (60 atoms, 72 k-points) on 16 vCPUs (AMD EPYC), summing to 7.8 min.", "r²SCAN relaxation (30 atoms, 147 k-points, spin-polarised, 7 steps): 66 s on 16 vCPUs (AMD EPYC).", "r²SCAN single point with band energies, 3 runs (60 atoms, spin-polarised): from 67 s (16 k-points, bands at 10 k-points) to 4.3 min (72 k-points, bands at 52 k-points) on 16 vCPUs (AMD EPYC), summing to 8.3 min.", "r²SCAN+SOC single point with band energies (60 atoms, 16 k-points, bands at 10 k-points): 27 min on 16 vCPUs (AMD EPYC).", "Together these used 12 vCPU-hours."]}}